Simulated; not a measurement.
{"formula": "CsLiTiO3", "space_group": "Cmcm", "property": "band gap", "method": {"name": "HSE06, without phonons or spin–orbit coupling, but for the values that name the coupling", "program": "dft"}, "notes": ["HSE06's band edges were sought on its k-mesh, at points where the ground state's bands lie at or near their edges, and where its own levels pointed to a narrower gap. So a place that symmetry doesn't fix is usually taken from those bands, and is only rough.", "Coordinates of k are in the reciprocal axes of the conventional cell."], "structure": {"cell": {"a": 5.501, "b": 13.589, "c": 5.434}, "sites": [["Cs", "4c", 0, 0.2508, 0.25], ["Li", "4c", 0, 0.5146, 0.25], ["Ti", "4c", 0, 0.958, 0.25], ["O", "4c", 0, 0.8303, 0.25], ["O", "8e", 0.2344, 0, 0]], "relaxed_in": "r²SCAN", "starting_structure": "a calculated one from the Alexandria database"}, "values": {"band_gap_eV": 5.06, "gap_type": "indirect", "valence_top_at": "near k = (0.28, 1, 0)", "conduction_bottom_at": "Γ", "least_direct_gap_eV": 5.18, "least_direct_gap_at": "near k = (0.07, 1, 0)", "band_gap_with_spin_orbit_eV": 5.06}, "ground_state": {"method": "r²SCAN", "program": "dft", "energy_above_hull_meV_per_atom": 31, "band_gap_eV": 3.84, "magnetic_order": "none"}, "notes_on_the_results": {"notes": ["Spin–orbit coupling doesn't change the gap in r²SCAN on this structure, and so is taken not to change HSE06's."], "on_the_method": {"known_error": "In our tests on 35 oxides of early transition metals to which it gave over 4 eV, HSE06's gap was always wider than the measured one, mostly an edge of absorption, by 1.0 eV on average."}}, "run_times": {"this_property": ["HSE06 single point with band energies (12 atoms, 36 k-points, bands at 5 k-points): 23 s on 16 vCPUs (Intel Xeon).", "r²SCAN+SOC single point with band energies (12 atoms, 48 k-points, with a search for the band edges over many further k-points): 11 s on 16 vCPUs (Intel Xeon).", "Together these used 9.1 vCPU-minutes.", "Of these, the runs added for a study of the band edges with spin–orbit coupling (methods run: r²SCAN+SOC) used 2.9 vCPU-minutes.", "A calculation may also rest on runs that weren't added for it."]}}